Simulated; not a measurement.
{"formula": "Na6VF12", "space_group": "P-1", "property": "refractive index and optical absorption", "method": {"name": "r²SCAN by independent particles, moved to HSE06's gap, without excitons, local fields, phonons or spin–orbit coupling", "program": "dft", "known_error": "We have no test on magnets, and in our tests on 54 other crystals with direct gaps over 1.2 eV, it missed the refractive index measured below the gap by 3% on average."}, "notes": ["The onsets share the error of HSE06's gap. We have no test on such magnets, and in our tests on 44 magnetic insulators of 3d metals HSE06 missed the measured gap by 0.7 eV on average.", "The remaining notes are on the crystal's structure and ground state.", "Where the moments lie on non-metals, the gap in r²SCAN can be far narrower than a hybrid functional's.", "r²SCAN can choose the wrong magnetic order, or give one to a crystal that really has none."], "caution": "Some of these results are doubtful; see the notes after them.", "values": {"refractive_index_at_long_wavelengths": 1.58, "electronic_permittivity": 2.49, "refractive_index_at_589_nm": 1.73, "refractive_index_at_589_nm_by_polarisation": {"at 35° from c": 1.51, "at 36° from a": 1.53, "at 45° from b": 2.08}, "birefringence_at_long_wavelengths": 0.285, "birefringence_at_589_nm": 0.573, "abbe_number": null, "onset_of_direct_absorption_at_1_per_μm_eV": 2.48, "onset_above_band_gap_eV": 0.01, "onset_of_direct_absorption_at_10_per_μm_eV": 2.63, "direct_absorption_at_589_nm_per_μm": 0, "efficiency_of_an_ideal_solar_cell_0.5_μm_thick_by_direct_absorption_percent": 11.1}, "structure": {"cell": {"a": 6.2, "b": 6.212, "c": 6.924, "alpha": 74.04, "beta": 83.6, "gamma": 89.83}, "sites": [["Na", "2i", 0.1053, 0.3555, 0.383], ["Na", "2i", 0.3511, 0.6433, 0.8444], ["Na", "2i", 0.4691, 0.7451, 0.351], ["V", "1a", 0, 0, 0], ["F", "2i", 0.0167, 0.2629, 0.0566], ["F", "2i", 0.0543, 0.8669, 0.2514], ["F", "2i", 0.2361, 0.5234, 0.5998], ["F", "2i", 0.284, 0.0183, 0.9146], ["F", "2i", 0.3568, 0.5473, 0.1663], ["F", "2i", 0.4099, 0.1051, 0.4051]], "relaxed_in": "r²SCAN", "starting_structure": "a calculated one from the Alexandria database"}, "ground_state": {"method": "r²SCAN", "program": "dft", "energy_above_hull_meV_per_atom": 56, "magnetic_order": "antiferromagnetic", "kind_of_order_is_decided_in_this_method": false}, "notes_on_the_results": {"notes": ["Every transition is moved up by 1.50 eV, which makes the least direct gap 2.48 eV, as in HSE06. That is also its band gap, to within 0.02 eV.", "The transition across r²SCAN's least direct gap is forbidden or nearly so: its Kane energy 2|p|²/m is under 0.01 eV. No transition at that point up to 3.0 eV higher has a mean Kane energy of 1 eV.", "Some polarisation reaches 1 per μm at 2.48 eV, and at 2.88 eV all of them do, a spread of 0.41 eV. The first polarisation lies at 34° from b and the last at 33° from a, 88° apart. In between, the strongest absorption falls back to 0.18 per μm, at 2.58 eV.", "Up to 9 eV, the mean ε₂, smoothed by 0.1 eV, has 5 peaks, of which the lowest in energy and the most prominent are 3.0 at 2.7 eV, 1.9 at 5.0 eV, 5.4 at 6.1 eV and 1.3 at 7.2 eV.", "The mean index rises by 0.4665 from 656 to 486 nm, for an Abbe number of 1.6, which doesn't count, since the crystal absorbs at or near those wavelengths.", "Sunlight (AM1.5G) offers 6.7 mA/cm² above the band gap of 2.46 eV, of which a film 500 nm thick on a mirror, with no reflection at its front, absorbs 5.6. With only the radiative loss of a perfect absorber with that gap, a film's efficiency would be 11.1%. That is as uncertain as the absorption near the edge.", "The shift exceeds the gap that it corrects, so the strength of the absorption near the edge is uncertain. Where that absorption is strong, the index is uncertain too, even at long wavelengths. In a magnet one shift for all transitions is crude, and those within an ion's own shell, which colour many such crystals, are missing.", "The remaining notes are on the crystal's structure and ground state.", "The crystal's relaxation began in space group R-3 with 19 atoms in the primitive cell, and didn't keep that symmetry.", "Against the structure on which the magnetic orders were first compared, the lowest one's relaxation strains the crystal by up to 15.1% and shifts atoms by up to 0.85 Å.", "Relaxed from the crystal's structure, a start with parallel spins ends as low or lower, so the magnetic order is in doubt."]}, "run_times": {"this_property": ["HSE06 single point with band energies (38 atoms, 18 k-points, bands at 7 k-points, spin-polarised): 69 s on 32 vCPUs (Intel Xeon).", "r²SCAN single point with independent-particle optics (38 atoms, 175 k-points, 272 bands, k·p interpolation between the k-points, spin-polarised): 7.5 min on 16 vCPUs (Intel Xeon).", "r²SCAN single point with independent-particle optics (38 atoms, 175 k-points, 1 k-point for the optics, 58 empty bands, spin-polarised): 2.4 min on 16 vCPUs (Intel Xeon).", "Together these used 3.2 vCPU-hours."]}}